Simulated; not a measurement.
{"formula": "SrAg2SiS4", "space_group": "I222", "property": "second-order optical susceptibility", "method": {"name": "r²SCAN perturbation theory to third order, for the electrons at low frequency with the ions held", "program": "The DFT code, with our own scripts for the figures over directions", "known_error": "In our tests on CdTe, ZnGeP₂, GaAs and ZnO, whose gaps in r²SCAN are under 1.5 eV, the largest entries were 1.2, 1.2, 1.35 and 3.2 times those measured with infrared light (ZnO's by Zu et al., arXiv:2304.14532), and a smaller entry was far rougher."}, "notes": ["The response has local fields but no excitons, and keeps r²SCAN's own gap, which is about 1.1 eV on its k-mesh, though a mesh can miss the band edges.", "d is half of χ⁽²⁾, in Voigt's notation with x, y and z along a, b and c. Symmetry, and Kleinman's at low frequency, gives the entries that aren't listed, and all change sign in the inverted crystal.", "A powder's d is Kurtz and Perry's root mean square over orientations, which ignores phase matching. The largest d is a size, without its sign.", "The remaining notes are on the crystal's structure and ground state.", "r²SCAN puts Cu's and Ag's filled d levels too high, so such a compound's gap is typically 0.6 to 1.1 eV too narrow, and can close."], "values": {"powder_d_pm_per_V": 2.38, "largest_d_with_pump_and_harmonic_polarised_alike_pm_per_V": 3.25, "light_polarised_for_that_d": "at θ = 55° from z and φ = 45° from x", "d_pm_per_V": {"d14": 2.81}, "refractive_indices_for_light_polarised": {"along a": 2.485, "along b": 2.423, "along c": 2.272}, "miller_ratio_pm_per_V": 0.022}, "structure": {"cell": {"a": 6.747, "b": 6.841, "c": 7.626}, "sites": [["Ag", "4i", 0, 0, 0.2966], ["Sr", "2b", 0.5, 0, 0], ["Si", "2d", 0, 0.5, 0], ["S", "8k", 0.1827, 0.3164, 0.8422]], "relaxed_in": "r²SCAN", "starting_structure": "a calculated one, made by putting other elements into a structure from the Materials Project or the Crystallography Open Database and relaxing it with the learned potential PET-OMat"}, "ground_state": {"method": "r²SCAN", "program": "dft", "energy_above_hull_meV_per_atom": 0, "magnetic_order": "none"}, "notes_on_the_results": {"notes": ["Miller's ratio is the powder's d over the cube of the mean linear susceptibility. The run bounds its own numerical error at 0.01 pm/V in an entry of d."]}, "run_times": {"this_property": ["r²SCAN DFPT Raman tensors and χ⁽²⁾ with their ground state (8 atoms, 4×4×4 k-mesh, 6×6×6 k-mesh for the density and further k-points of its own for the field's response): 1.8 min on 16 vCPUs (AMD EPYC)."]}}